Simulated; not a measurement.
{"formula": "Ni3CuAl2", "space_group": "Cmmm", "property": "relaxed structure and formation energy", "method": {"name": "r²SCAN", "program": "dft", "known_error": "On alloys and other crystals with few anions or none in our tests, it missed measured formation enthalpies by 0.05 eV per atom and volumes by 1.5% on average. Its competing phases and elements may have used any of our builds. Put on one zero, their energies agreed within 0.13 meV per atom in nine of ten, but about one magnetic run in fifty ended in another state."}, "notes": ["A learned potential took the relaxation's first steps, and DFT finished it. No distortion of lower symmetry was looked for, except any that an order of spins or orbitals brings, so the crystal may be unstable against one.", "The hull is built from a list of measured and predicted phases of these elements, in the same method. Most of those were relaxed by a learned potential and then loosely by DFT, which in a few left the potential's cell as it was.", "In our tests the cohesive energies of 22 transition metals missed by 0.4 eV per atom on average, and a compound carries its elements' errors in proportion.", "The states at the Fermi level are averaged over about 0.1 eV.", "A label such as Ni1 counts that element's sites, in the structure's order.", "The formation energy is relative to ferromagnetic fcc Ni, fcc Cu and fcc Al."], "structure": {"cell": {"a": 3.451, "b": 11.284, "c": 3.531}, "sites": [["Ni", "2a", 0, 0, 0], ["Ni", "4j", 0, 0.1664, 0.5], ["Cu", "2c", 0.5, 0, 0.5], ["Al", "4i", 0, 0.3404, 0]], "relaxed_in": "r²SCAN", "before_relaxation": {"source": "a calculated one from the Alexandria database", "space_group": "Cmmm", "cell": {"a": 3.462, "b": 11.427, "c": 3.592}, "sites": [["Ni", "2a", 0, 0, 0], ["Ni", "4j", 0, 0.1662, 0.5], ["Cu", "2c", 0.5, 0, 0.5], ["Al", "4i", 0, 0.3405, 0]]}}, "values": {"formation_energy_eV_per_atom": -0.423, "energy_above_hull_meV_per_atom": 62, "cohesive_energy_eV_per_atom": 4.6, "band_gap_eV": 0.0, "states_at_fermi_level_per_eV_per_atom": 0.41, "unenhanced_sommerfeld_coefficient_mJ_per_K2_per_mol_of_atoms": 0.96, "density_g_per_cm3": 7.09, "volume_Å3_per_atom": 11.46, "magnetic_order": "none", "dimensions_of_bonding": 3, "is_polar": false, "nearest_neighbours_Å": {"Ni–Al": 2.47, "Ni–Cu": 2.47}, "neighbours": {"Ni1": "4 Cu at 2.47 Å, 4 Al at 2.49 Å and 4 Ni at 2.58 Å [cuboctahedron]", "Ni2": "6 Al (4 at 2.47 and 2 at 2.64 Å), 2 Cu at 2.55 Å and 4 Ni (2 at 2.56 and 2 at 2.58 Å) [cuboctahedron]", "Cu": "8 Ni (4 at 2.47 and 4 at 2.55 Å) and 4 Al at 2.52 Å [cuboctahedron]", "Al": "8 Ni (4 at 2.47, 2 at 2.49 and 2 at 2.64 Å), 2 Cu at 2.52 Å and 2 Al at 2.67 Å [cuboctahedron]"}, "shortest_distances_of_other_pairs_Å": {"Cu–Cu": 3.45}, "lowest_mixture_of_other_formulas": [{"formula": "Ni5Al3", "space_group": "Cmmm", "share_of_atoms": 0.667, "formation_energy_eV_per_atom": -0.559, "structure_is_from": "the Materials Project"}, {"formula": "NiAl", "space_group": "Pm-3m", "share_of_atoms": 0.167, "formation_energy_eV_per_atom": -0.676, "structure_is_from": "the Materials Project"}, {"formula": "Cu", "share_of_atoms": 0.167}], "energy_above_that_mixture_meV_per_atom": 62}, "notes_on_the_results": {"notes": ["Another structure of this formula, one from Alexandria in space group P4/mmm, lies 29 meV per atom below the crystal. That structure has a formation energy of −0.452 eV per atom and 11.4 Å³ per atom, and is listed with 6 atoms in its primitive cell. On its own mesh of k-points, that structure's gap is zero in r²SCAN.", "No lower state came from starting with parallel spins."]}, "run_times": {"relaxation_and_ground_state": ["The learned potential PET-OMat, first guess at the structure, which DFT may not use (6 atoms): 8 s on 4 vCPUs (AMD EPYC).", "r²SCAN single point, 5 runs (6 atoms): from 8 s (480 k-points, light settings) to 20 s (1,344 k-points) on 4 vCPUs (Intel Xeon), summing to 62 s.", "r²SCAN relaxation (6 atoms, 576 k-points, 6 steps): 22 s on 4 vCPUs (Intel Xeon).", "r²SCAN relaxation (6 atoms, 1,344 k-points, 6 steps): 10 s on 16 vCPUs (AMD EPYC).", "r²SCAN single point with band energies (6 atoms, 672 k-points, bands at 506 k-points): 11 s on 16 vCPUs (Intel Xeon).", "Together these used 12 vCPU-minutes."]}}